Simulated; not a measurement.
{"formula": "PbSnTe2", "space_group": "P4/mmm", "property": "surface energy and band edges", "of": {"face": "(0 0 1)", "termination": "half a plane of SnTe, with PbTe at 3.21 Å beneath it as cut"}, "method": {"name": "r²SCAN+rVV10 on a slab", "program": "dft"}, "notes": ["The cut leaves half of one plane on each side, and a face that ends in a whole plane can have very different values.", "The cut breaks 14.6 Sn–Te (3.21 Å) and 4.9 Pb–Te (3.21 Å) bonds per nm², for the two new faces together.", "The slab is bare and stoichiometric. A learned potential (PET-OMat) chose its cut and starting positions, from which r²SCAN+rVV10 relaxed it.", "The values leave out spin–orbit coupling.", "The remaining notes are on the crystal's structure and ground state.", "Without spin–orbit coupling, the gap in r²SCAN+rVV10 of a compound of Pb, Bi or Po can be far wider than the real one, as it is in PbTe and Bi₂Te₃.", "With spin–orbit coupling a gap in r²SCAN+rVV10 is usually too narrow, so it needn't be nearer the real one than the gap without."], "caution": "Some of these results are doubtful; see the notes after them.", "structure": {"cell": {"a": 4.537, "c": 6.414}, "sites": [["Pb", "1a", 0, 0, 0], ["Sn", "1d", 0.5, 0.5, 0.5], ["Te", "1b", 0, 0, 0.5], ["Te", "1c", 0.5, 0.5, 0]], "relaxed_in": "r²SCAN+rVV10", "starting_structure": "an ordered model of a disordered alloy, made by putting other elements into a structure from the Materials Project or the Crystallography Open Database and relaxing it with the learned potential PET-OMat", "slab": {"atoms": 16, "thickness_A": 12.8, "surface_cell": {"a": 4.54, "b": 9.07, "gamma": 90.0}}}, "values": {"surface_energy_J_per_m2": null, "ionisation_energy_eV": null, "electron_affinity_eV": null}, "ground_state": {"method": "r²SCAN+rVV10", "program": "dft", "energy_above_hull_meV_per_atom": 8, "magnetic_order": "none"}, "notes_on_the_results": {"notes": ["More than 3.5 Å below the face, neighbouring atoms move 0.6 Å against each other as the slab relaxes, so it may no longer be a piece of this crystal. So its figures are unreliable, and none is given as a value."], "on_the_method": {"known_error": "None applies, since it gives no value."}}, "run_times": {"this_property": ["The learned potential PET-OMat, first guess at the structure, which DFT may not use (4 atoms): 9 s on 4 vCPUs (AMD EPYC).", "The learned potential PET-OMat, screening and relaxations of candidate slabs, 3 runs (at most 128 atoms): from 25 s (1 face) to 1.8 min (12 faces) on 16 vCPUs, summing to 2.8 min.", "r²SCAN+rVV10 single point, 12 runs: from 7 s (4 atoms, 294 k-points) to 1.8 min (16 atoms, 28 k-points, cell with vacuum) on 4 vCPUs, summing to 4.6 min.", "r²SCAN+rVV10 single point, 6 runs (cell with vacuum): from 10 s (20 atoms, 25 k-points) to 36 s (40 atoms, 20 k-points) on 16 vCPUs (AMD EPYC), summing to 2.1 min.", "r²SCAN+rVV10 relaxation in a fixed cell (8 atoms, 25 k-points, cell with vacuum, 4 steps): 15 s on 4 vCPUs (AMD EPYC).", "r²SCAN+rVV10 relaxation in a fixed cell, 8 runs (cell with vacuum): from 11 s (12 atoms, 25 k-points, 5 steps) to 41 s (40 atoms, 12 k-points, 5 steps) on 16 vCPUs (AMD EPYC), summing to 3.6 min.", "r²SCAN+rVV10 single point with band energies, 4 runs (cell with vacuum): from 6 s (12 atoms, 49 k-points, bands at 17 k-points) to 80 s (40 atoms, 20 k-points, bands at 14 k-points) on 16 vCPUs, summing to 3.4 min.", "r²SCAN+rVV10 single point with band energies, 2 runs (4 atoms, bands at 1 k-point): 6 s (108 k-points) and 9 s (245 k-points) on 4 vCPUs.", "HSE06 single point with band energies, 4 runs (4 atoms, 108 k-points): from 12 s (bands at 1 k-point) to 16 s (bands at 4 k-points) on 16 vCPUs (AMD EPYC), summing to 52 s.", "HSE06 single point, 4 runs (cell with vacuum): from 36 s (8 atoms, 16 k-points) to 6.0 min (24 atoms, 6 k-points) on 16 vCPUs (AMD EPYC), summing to 15 min.", "Together these used 7.6 vCPU-hours.", "These runs were for 5 cuts of its faces together."]}}